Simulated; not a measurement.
{"material": "amorphous B₀.₅Si₀.₅O₁.₀₇N₀.₄₆ on Ge", "family": "amorphous insulators on silicon, germanium and other cubic channels", "design": {"channel": "Ge", "host": "B", "guest": "Si", "share": 0.5, "nitrogen": 0.3}, "what": "one periodic stack of amorphous B₀.₅Si₀.₅O₁.₀₇N₀.₄₆ and Ge(001), with two interfaces", "formula": "B32Ge88N34O77Si32", "method": "A stack is periodic, with two abrupt interfaces on Ge(001), and has no native oxide, interlayer, hydrogen or fixed charge. The insulator has just enough extra anions to take the electrons of the faces' cut bonds. The insulator was melted and quenched between the faces by the learned potential PET-MAD, with every mass set to 25 u, under restraints that keep the channel whole, its back bonds free of anions, the anions apart and the film unpolarised. Then r²SCAN relaxed it for up to about eight steps at one k-point, with the channel's inner planes held, and lined up the two sides by the potentials at their atoms. The insulator's edges are medians over 6 cells of the glass alone, which PET-MAD quenched and r²SCAN relaxed. They are from PBE0 with 1/ε∞ of exact exchange, in one snapshot of PET-MAD's zero-point and 300 K vibrations. The channel's edges are HSE06's at r²SCAN's lattice, with the valence edge raised as spin–orbit coupling raises r²SCAN's. The code is our DFT code, but for the channel's lattice and spin–orbit shift and the glass's ε∞, which are VASP's.", "check_against_measurements": {"summary": "This method failed its check, against internal photoemission from one group on 12 channels and photoemission from seven groups on silicon. Between channels, a change in the insulator's conduction edge over the channel's valence edge was 0.68 eV off (root mean square), where 0.5 was allowed and predicting no change gives 0.70. A change of insulator was 0.69 eV off for electrons, against 0.64, and 0.87 for holes, against 0.92. Without silica, both were about twice as far off as predicting no change. Against internal photoemission, the conduction edges of insulators other than silica lay 0.5 eV too low on silicon, on average, and 0.5 eV too high on germanium. Barriers for holes were 0.7 eV too high on average, and Al₂O₃'s and HfO₂'s on silicon 0.9 to 2.3 eV too high. Nine of the alloy channels weren't compared, SiGe among them. The channel's gap, which the barrier for electrons subtracts, is unchecked, as are the density, the permittivity and the bonds.", "properties": {}}, "caveats": ["The potential feels no long-range field, and it sets where the ions near the interface end up, and so the interface's dipole. Melting eight pairs again in r²SCAN moved their mean barriers by up to 0.7 eV, and the standard errors leave that out.", "A stack has a gap if r²SCAN gives it over 0.3 eV at its one k-point. The others are averaged in, and the mean is unsound if they are the majority.", "By our own rule, a cell is partly crystallised if its cations' strongest Bragg peak is over half a perfect crystal's. Glassy ones have 0.15 to 0.4 of it, and some lie between.", "The hybrid's gaps of these glasses can miss those of real films by about 2 eV either way. Silica's is 9.9 eV against a measured 8.9 (Afanas'ev and Stesmans, 2000)."], "this_stack": {"electron_barrier_ev": null, "hole_barrier_ev": null, "r2scan_gap_at_one_k_point_ev": 0.064}, "mean_of_all_stacks": {"electron_barrier_ev": null, "hole_barrier_ev": null, "percent_with_a_gap": 0.0}, "partly_crystallised": false, "strongest_bragg_peak_of_the_cations": 0.109, "mean_atom_of_the_channel_faces": {"bonds_to_insulator_anions": 1.75, "bonds_to_insulator_cations": 0.062, "bonds_along_the_face": 0.0, "share_with_under_four_bonds": 0.25}, "largest_force_left_ev_angstrom": 0.045, "quench_ps": 13.8, "structure_from_learned_potential": {"lattice_angstrom": [[11.361, 0.0, 0.0], [0.0, 11.361, 0.0], [0.0, 0.0, 34.712]], "sites_fractional": [["Ge", 0.9781, 0.9833, 0.4024], ["Ge", 0.2807, 0.2644, 0.4065], ["Ge", 0.0265, 0.4859, 0.4289], ["Ge", 0.3115, 0.8129, 0.4156], ["Ge", 0.5166, 0.0156, 0.4067], ["Ge", 0.7171, 0.2087, 0.4163], ["Ge", 0.4709, 0.5008, 0.4088], ["Ge", 0.7837, 0.762, 0.405], ["Ge", 0.1179, 0.3761, 0.3725], ["Ge", 0.3855, 0.1251, 0.3643], ["Ge", 0.1426, 0.8796, 0.3717], ["Ge", 0.3756, 0.648, 0.3673], ["Ge", 0.6354, 0.3792, 0.3747], ["Ge", 0.8648, 0.1334, 0.3678], ["Ge", 0.631, 0.8732, 0.3678], ["Ge", 0.9048, 0.6088, 0.3732], ["Ge", 0.0021, 0.2518, 0.3286], ["Ge", 0.2534, 0.0038, 0.327], ["Ge", 0.0072, 0.7503, 0.33], ["Ge", 0.2467, 0.503, 0.3297], ["Ge", 0.5094, 0.2603, 0.3282], ["Ge", 0.75, 0.9997, 0.3267], ["Ge", 0.5065, 0.755, 0.3261], ["Ge", 0.759, 0.5041, 0.331], ["Ge", 0.125, 0.125, 0.2864], ["Ge", 0.375, 0.375, 0.2864], ["Ge", 0.125, 0.625, 0.2864], ["Ge", 0.375, 0.875, 0.2864], ["Ge", 0.625, 0.125, 0.2864], ["Ge", 0.875, 0.375, 0.2864], ["Ge", 0.625, 0.625, 0.2864], ["Ge", 0.875, 0.875, 0.2864], ["Ge", 0.0, 0.0, 0.2455], ["Ge", 0.25, 0.25, 0.2455], ["Ge", 0.0, 0.5, 0.2455], ["Ge", 0.25, 0.75, 0.2455], ["Ge", 0.5, 0.0, 0.2455], ["Ge", 0.75, 0.25, 0.2455], ["Ge", 0.5, 0.5, 0.2455], ["Ge", 0.75, 0.75, 0.2455], ["Ge", 0.125, 0.375, 0.2046], ["Ge", 0.375, 0.125, 0.2046], ["Ge", 0.125, 0.875, 0.2046], ["Ge", 0.375, 0.625, 0.2046], ["Ge", 0.625, 0.375, 0.2046], ["Ge", 0.875, 0.125, 0.2046], ["Ge", 0.625, 0.875, 0.2046], ["Ge", 0.875, 0.625, 0.2046], ["Ge", 0.0, 0.25, 0.1636], ["Ge", 0.25, 0.0, 0.1636], ["Ge", 0.0, 0.75, 0.1636], ["Ge", 0.25, 0.5, 0.1636], ["Ge", 0.5, 0.25, 0.1636], ["Ge", 0.75, 0.0, 0.1636], ["Ge", 0.5, 0.75, 0.1636], ["Ge", 0.75, 0.5, 0.1636], ["Ge", 0.125, 0.125, 0.1227], ["Ge", 0.375, 0.375, 0.1227], ["Ge", 0.125, 0.625, 0.1227], ["Ge", 0.375, 0.875, 0.1227], ["Ge", 0.625, 0.125, 0.1227], ["Ge", 0.875, 0.375, 0.1227], ["Ge", 0.625, 0.625, 0.1227], ["Ge", 0.875, 0.875, 0.1227], ["Ge", 0.0065, 0.9902, 0.0811], ["Ge", 0.249, 0.2483, 0.0814], ["Ge", 0.0085, 0.4936, 0.0816], ["Ge", 0.2435, 0.7548, 0.0801], ["Ge", 0.4904, 0.0043, 0.083], ["Ge", 0.7489, 0.2568, 0.0835], ["Ge", 0.5124, 0.4921, 0.0839], ["Ge", 0.7515, 0.7434, 0.0803], ["Ge", 0.1292, 0.368, 0.0376], ["Ge", 0.3561, 0.1146, 0.0398], ["Ge", 0.1229, 0.8748, 0.0322], ["Ge", 0.3792, 0.6132, 0.0497], ["Ge", 0.6389, 0.3834, 0.0387], ["Ge", 0.8792, 0.1285, 0.0488], ["Ge", 0.6172, 0.8758, 0.0452], ["Ge", 0.8839, 0.6109, 0.0399], ["Ge", 0.9935, 0.2341, 0.0006], ["Ge", 0.2289, 0.0161, 0.9836], ["Ge", 0.0199, 0.7059, 0.9942], ["Ge", 0.2535, 0.5172, 0.003], ["Ge", 0.5053, 0.2417, 0.0102], ["Ge", 0.726, 0.0303, 0.0135], ["Ge", 0.4757, 0.7557, 0.01], ["Ge", 0.8103, 0.4507, 0.9939], ["O", 0.1759, 0.552, 0.4316], ["N", 0.0366, 0.6703, 0.5832], ["O", 0.5085, 0.5159, 0.7558], ["O", 0.4593, 0.2898, 0.5081], ["O", 0.2407, 0.5607, 0.5055], ["B", 0.8799, 0.6089, 0.9301], ["O", 0.1928, 0.7236, 0.932], ["O", 0.2152, 0.4212, 0.5633], ["O", 0.5139, 0.7756, 0.8349], ["B", 0.0653, 0.0999, 0.6383], ["O", 0.6495, 0.7089, 0.6084], ["Si", 0.8567, 0.126, 0.5979], ["O", 0.6985, 0.2332, 0.8219], ["O", 0.3495, 0.9946, 0.866], ["Si", 0.9399, 0.3754, 0.8009], ["O", 0.1587, 0.0309, 0.6309], ["N", 0.0918, 0.8082, 0.8042], ["N", 0.8867, 0.972, 0.7], ["B", 0.6227, 0.2911, 0.6881], ["B", 0.083, 0.7085, 0.9157], ["B", 0.4121, 0.9603, 0.4776], ["Si", 0.1454, 0.7097, 0.8374], ["N", 0.6179, 0.1405, 0.9894], ["O", 0.6349, 0.9485, 0.9501], ["Si", 0.6128, 0.7578, 0.8018], ["B", 0.3754, 0.9807, 0.7002], ["N", 0.5272, 0.6748, 0.5204], ["B", 0.2957, 0.359, 0.7156], ["O", 0.8563, 0.5873, 0.8921], ["O", 0.405, 0.5427, 0.4537], ["B", 0.2387, 0.5316, 0.7449], ["O", 0.7168, 0.9223, 0.561], ["B", 0.0975, 0.9364, 0.8075], ["N", 0.3344, 0.1552, 0.6299], ["B", 0.8845, 0.0703, 0.6704], ["Si", 0.8132, 0.1517, 0.8127], ["O", 0.6247, 0.5053, 0.6062], ["O", 0.8312, 0.1727, 0.6818], ["N", 0.8588, 0.9074, 0.4967], ["O", 0.4388, 0.5649, 0.8434], ["O", 0.8682, 0.4, 0.7614], ["O", 0.949, 0.493, 0.5542], ["B", 0.2739, 0.0553, 0.6415], ["Si", 0.9859, 0.4892, 0.6645], ["B", 0.5347, 0.8801, 0.7326], ["Si", 0.4744, 0.0566, 0.8766], ["N", 0.494, 0.3681, 0.8155], ["N", 0.4047, 0.9315, 0.4361], ["O", 0.0814, 0.3983, 0.7954], ["O", 0.2456, 0.241, 0.5297], ["N", 0.1695, 0.0629, 0.8975], ["B", 0.1485, 0.6673, 0.5794], ["O", 0.5745, 0.9229, 0.6229], ["Si", 0.7175, 0.6654, 0.6951], ["O", 0.165, 0.0033, 0.8298], ["N", 0.519, 0.0616, 0.5611], ["Si", 0.5859, 0.3313, 0.5242], ["O", 0.745, 0.5939, 0.6554], ["B", 0.9578, 0.3933, 0.5326], ["O", 0.8684, 0.2685, 0.6118], ["Si", 0.5198, 0.4539, 0.8569], ["O", 0.6874, 0.2629, 0.5007], ["O", 0.8136, 0.7663, 0.7094], ["B", 0.2283, 0.0202, 0.8653], ["B", 0.5235, 0.5552, 0.5278], ["Si", 0.6487, 0.0594, 0.7607], ["N", 0.481, 0.4003, 0.8994], ["O", 0.8032, 0.917, 0.9109], ["O", 0.394, 0.3692, 0.3988], ["O", 0.804, 0.3605, 0.8983], ["O", 0.0334, 0.7723, 0.7326], ["O", 0.8206, 0.9481, 0.9793], ["O", 0.6593, 0.4927, 0.8593], ["N", 0.8897, 0.8754, 0.425], ["O", 0.8798, 0.4546, 0.8336], ["O", 0.8665, 0.3661, 0.5091], ["O", 0.3734, 0.0814, 0.7223], ["N", 0.8752, 0.4049, 0.6837], ["Si", 0.3455, 0.2091, 0.4976], ["Si", 0.8277, 0.9741, 0.5359], ["O", 0.9469, 0.5173, 0.6214], ["N", 0.7078, 0.5568, 0.729], ["B", 0.5065, 0.7829, 0.514], ["O", 0.32, 0.9711, 0.6664], ["O", 0.6114, 0.308, 0.5698], ["N", 0.377, 0.3173, 0.7444], ["O", 0.6835, 0.3255, 0.721], ["Si", 0.6054, 0.0915, 0.9436], ["O", 0.6074, 0.7516, 0.6809], ["O", 0.603, 0.4721, 0.5158], ["Si", 0.9068, 0.0095, 0.7459], ["O", 0.43, 0.5073, 0.5499], ["N", 0.0908, 0.1346, 0.9721], ["Si", 0.4185, 0.4242, 0.9394], ["B", 0.83, 0.8635, 0.6862], ["O", 0.7343, 0.822, 0.819], ["B", 0.0657, 0.6597, 0.7214], ["O", 0.276, 0.4788, 0.7121], ["Si", 0.8181, 0.2939, 0.6544], ["O", 0.4279, 0.8819, 0.716], ["Si", 0.5945, 0.3669, 0.6111], ["N", 0.7274, 0.1409, 0.917], ["O", 0.2832, 0.7401, 0.8418], ["B", 0.6176, 0.564, 0.7598], ["Si", 0.412, 0.6982, 0.8554], ["O", 0.8012, 0.5592, 0.9565], ["O", 0.2741, 0.741, 0.4592], ["O", 0.4894, 0.1597, 0.8457], ["O", 0.2829, 0.2422, 0.4567], ["Si", 0.3306, 0.6904, 0.9399], ["N", 0.5507, 0.1696, 0.7675], ["O", 0.4283, 0.3303, 0.9742], ["O", 0.6009, 0.9837, 0.876], ["B", 0.7559, 0.9295, 0.947], ["Si", 0.7396, 0.0211, 0.8852], ["N", 0.8054, 0.0254, 0.8409], ["N", 0.3847, 0.7877, 0.9722], ["O", 0.631, 0.9866, 0.8008], ["O", 0.4796, 0.1051, 0.9216], ["Si", 0.0754, 0.1257, 0.924], ["N", 0.6695, 0.3189, 0.6509], ["O", 0.1256, 0.5723, 0.8273], ["O", 0.107, 0.4149, 0.6635], ["O", 0.753, 0.7568, 0.4558], ["O", 0.8223, 0.2704, 0.4498], ["B", 0.675, 0.6003, 0.6225], ["Si", 0.8336, 0.2506, 0.9252], ["B", 0.4667, 0.0139, 0.5297], ["O", 0.0079, 0.6043, 0.6926], ["N", 0.3333, 0.5388, 0.9546], ["B", 0.1425, 0.3019, 0.669], ["O", 0.0708, 0.7264, 0.8771], ["O", 0.2612, 0.6478, 0.5752], ["N", 0.1325, 0.612, 0.0117], ["O", 0.7181, 0.0964, 0.6093], ["N", 0.4738, 0.8961, 0.5079], ["N", 0.2772, 0.4932, 0.7828], ["O", 0.6149, 0.9733, 0.7256], ["Si", 0.7956, 0.4751, 0.8705], ["Si", 0.4148, 0.4259, 0.7775], ["B", 0.1718, 0.3278, 0.5412], ["O", 0.0799, 0.2117, 0.6541], ["Si", 0.6271, 0.0065, 0.5868], ["O", 0.2362, 0.2807, 0.6933], ["Si", 0.556, 0.2324, 0.8125], ["O", 0.5249, 0.2241, 0.6919], ["Si", 0.2742, 0.5972, 0.462], ["B", 0.7257, 0.941, 0.8205], ["O", 0.6477, 0.6227, 0.7931], ["Si", 0.2923, 0.5311, 0.5477], ["B", 0.0484, 0.8309, 0.7658], ["N", 0.8933, 0.0894, 0.5539], ["Si", 0.4524, 0.1953, 0.7313], ["O", 0.153, 0.6153, 0.7438], ["O", 0.563, 0.7986, 0.7601], ["Si", 0.7874, 0.4258, 0.7234], ["O", 0.9277, 0.2356, 0.8137], ["O", 0.4133, 0.704, 0.9019], ["N", 0.8006, 0.0918, 0.7658], ["N", 0.9839, 0.6782, 0.9413], ["Si", 0.6487, 0.816, 0.6394], ["N", 0.0212, 0.961, 0.7712], ["O", 0.7813, 0.8648, 0.6504], ["N", 0.615, 0.1048, 0.4343], ["O", 0.4533, 0.3456, 0.622], ["B", 0.8335, 0.8499, 0.4638], ["B", 0.3952, 0.2468, 0.6244], ["N", 0.3865, 0.0656, 0.4992], ["B", 0.7946, 0.298, 0.4873], ["O", 0.9552, 0.1866, 0.9095], ["B", 0.1633, 0.4858, 0.8033], ["B", 0.979, 0.5588, 0.5855], ["N", 0.8718, 0.3096, 0.9709], ["N", 0.9439, 0.0593, 0.6343], ["O", 0.056, 0.3229, 0.5318]]}, "structure_after_r2scan": {"lattice_angstrom": [[11.361, 0.0, 0.0], [0.0, 11.361, 0.0], [0.0, 0.0, 34.712]], "sites_fractional": [["Ge", 0.9718, 0.9794, 0.3983], ["Ge", 0.275, 0.2659, 0.4037], ["Ge", 0.0267, 0.4855, 0.4301], ["Ge", 0.3119, 0.8081, 0.4137], ["Ge", 0.5155, 0.0141, 0.4046], ["Ge", 0.7158, 0.2105, 0.4141], ["Ge", 0.4652, 0.4962, 0.4061], ["Ge", 0.7774, 0.7591, 0.4048], ["Ge", 0.1111, 0.3787, 0.3707], ["Ge", 0.3812, 0.1243, 0.3627], ["Ge", 0.141, 0.877, 0.3712], ["Ge", 0.3752, 0.6478, 0.366], ["Ge", 0.6321, 0.378, 0.3738], ["Ge", 0.865, 0.1362, 0.3667], ["Ge", 0.6305, 0.8714, 0.3661], ["Ge", 0.9017, 0.6057, 0.3731], ["Ge", 0.0013, 0.2519, 0.3271], ["Ge", 0.2507, 0.0006, 0.3262], ["Ge", 0.0027, 0.7485, 0.3301], ["Ge", 0.2461, 0.5017, 0.3297], ["Ge", 0.5079, 0.259, 0.3279], ["Ge", 0.7512, 0.9991, 0.3265], ["Ge", 0.5055, 0.7546, 0.3249], ["Ge", 0.757, 0.5035, 0.3303], ["Ge", 0.125, 0.125, 0.2864], ["Ge", 0.375, 0.375, 0.2864], ["Ge", 0.125, 0.625, 0.2864], ["Ge", 0.375, 0.875, 0.2864], ["Ge", 0.625, 0.125, 0.2864], ["Ge", 0.875, 0.375, 0.2864], ["Ge", 0.625, 0.625, 0.2864], ["Ge", 0.875, 0.875, 0.2864], ["Ge", 0.0, 0.0, 0.2455], ["Ge", 0.25, 0.25, 0.2455], ["Ge", 0.0, 0.5, 0.2455], ["Ge", 0.25, 0.75, 0.2455], ["Ge", 0.5, 0.0, 0.2455], ["Ge", 0.75, 0.25, 0.2455], ["Ge", 0.5, 0.5, 0.2455], ["Ge", 0.75, 0.75, 0.2455], ["Ge", 0.125, 0.375, 0.2046], ["Ge", 0.375, 0.125, 0.2046], ["Ge", 0.125, 0.875, 0.2046], ["Ge", 0.375, 0.625, 0.2046], ["Ge", 0.625, 0.375, 0.2046], ["Ge", 0.875, 0.125, 0.2046], ["Ge", 0.625, 0.875, 0.2046], ["Ge", 0.875, 0.625, 0.2046], ["Ge", 0.0, 0.25, 0.1636], ["Ge", 0.25, 0.0, 0.1636], ["Ge", 0.0, 0.75, 0.1636], ["Ge", 0.25, 0.5, 0.1636], ["Ge", 0.5, 0.25, 0.1636], ["Ge", 0.75, 0.0, 0.1636], ["Ge", 0.5, 0.75, 0.1636], ["Ge", 0.75, 0.5, 0.1636], ["Ge", 0.125, 0.125, 0.1227], ["Ge", 0.375, 0.375, 0.1227], ["Ge", 0.125, 0.625, 0.1227], ["Ge", 0.375, 0.875, 0.1227], ["Ge", 0.625, 0.125, 0.1227], ["Ge", 0.875, 0.375, 0.1227], ["Ge", 0.625, 0.625, 0.1227], ["Ge", 0.875, 0.875, 0.1227], ["Ge", 0.0045, 0.9904, 0.0808], ["Ge", 0.2489, 0.248, 0.081], ["Ge", 0.0065, 0.4961, 0.0813], ["Ge", 0.2438, 0.7549, 0.0801], ["Ge", 0.4878, 0.0059, 0.0824], ["Ge", 0.7486, 0.2557, 0.0833], ["Ge", 0.5105, 0.4945, 0.0839], ["Ge", 0.7476, 0.7449, 0.0799], ["Ge", 0.1224, 0.3674, 0.0374], ["Ge", 0.3478, 0.1099, 0.0383], ["Ge", 0.1234, 0.8759, 0.032], ["Ge", 0.3783, 0.6145, 0.0484], ["Ge", 0.6314, 0.3783, 0.039], ["Ge", 0.874, 0.1255, 0.0472], ["Ge", 0.6111, 0.8757, 0.0434], ["Ge", 0.8753, 0.6075, 0.04], ["Ge", 0.9843, 0.2351, 0.9992], ["Ge", 0.2165, 0.0201, 0.9797], ["Ge", 0.0086, 0.7033, 0.9934], ["Ge", 0.2477, 0.5206, 0.0026], ["Ge", 0.4971, 0.2397, 0.0101], ["Ge", 0.718, 0.0309, 0.0115], ["Ge", 0.4653, 0.76, 0.0073], ["Ge", 0.7976, 0.4494, 0.9935], ["O", 0.1749, 0.5504, 0.4304], ["N", 0.0326, 0.6605, 0.5778], ["O", 0.4847, 0.5188, 0.7542], ["O", 0.4582, 0.2908, 0.5039], ["O", 0.2392, 0.5577, 0.5039], ["B", 0.8635, 0.6076, 0.9297], ["O", 0.1779, 0.7192, 0.931], ["O", 0.2147, 0.4196, 0.562], ["O", 0.4911, 0.7781, 0.8322], ["B", 0.0458, 0.0959, 0.6383], ["O", 0.6353, 0.7078, 0.6056], ["Si", 0.8417, 0.1283, 0.597], ["O", 0.6795, 0.2361, 0.8194], ["O", 0.3347, 0.9946, 0.8642], ["Si", 0.9173, 0.3783, 0.7993], ["O", 0.1394, 0.0297, 0.6289], ["N", 0.0706, 0.8084, 0.8042], ["N", 0.8671, 0.9706, 0.6986], ["B", 0.6006, 0.2915, 0.6858], ["B", 0.0673, 0.7058, 0.9152], ["B", 0.4061, 0.9605, 0.4743], ["Si", 0.125, 0.7098, 0.8369], ["N", 0.6094, 0.1404, 0.9877], ["O", 0.6237, 0.9486, 0.9479], ["Si", 0.5915, 0.7592, 0.7997], ["B", 0.357, 0.9845, 0.6978], ["N", 0.5232, 0.6745, 0.5158], ["B", 0.2756, 0.3614, 0.7139], ["O", 0.8361, 0.589, 0.8918], ["O", 0.4025, 0.5308, 0.4516], ["B", 0.2179, 0.5335, 0.7441], ["O", 0.705, 0.9275, 0.5566], ["B", 0.0777, 0.9366, 0.8069], ["N", 0.3121, 0.1554, 0.6235], ["B", 0.8638, 0.069, 0.6693], ["Si", 0.7934, 0.1538, 0.8105], ["O", 0.6075, 0.504, 0.6036], ["O", 0.8088, 0.1705, 0.6802], ["N", 0.8516, 0.9252, 0.4927], ["O", 0.4206, 0.5658, 0.8419], ["O", 0.8424, 0.4031, 0.7606], ["O", 0.9358, 0.4788, 0.5572], ["B", 0.2555, 0.057, 0.6381], ["Si", 0.9668, 0.4884, 0.6645], ["B", 0.516, 0.8833, 0.7307], ["Si", 0.4594, 0.0567, 0.8752], ["N", 0.4748, 0.3692, 0.814], ["N", 0.4019, 0.9309, 0.433], ["O", 0.0578, 0.4034, 0.7926], ["O", 0.244, 0.2423, 0.5267], ["N", 0.1551, 0.0576, 0.8968], ["B", 0.1445, 0.6624, 0.5771], ["O", 0.5601, 0.9211, 0.6186], ["Si", 0.6943, 0.6659, 0.6932], ["O", 0.1488, 0.0021, 0.8287], ["N", 0.5051, 0.0592, 0.5576], ["Si", 0.5829, 0.3326, 0.5216], ["O", 0.7226, 0.592, 0.654], ["B", 0.9536, 0.3893, 0.5324], ["O", 0.8522, 0.27, 0.6113], ["Si", 0.5017, 0.4547, 0.8554], ["O", 0.685, 0.2649, 0.4979], ["O", 0.7905, 0.7661, 0.7075], ["B", 0.2129, 0.0175, 0.8637], ["B", 0.5201, 0.5555, 0.5248], ["Si", 0.6298, 0.0625, 0.7585], ["N", 0.4625, 0.3985, 0.8976], ["O", 0.7899, 0.917, 0.9081], ["O", 0.3794, 0.375, 0.3911], ["O", 0.7878, 0.3612, 0.8974], ["O", 0.0034, 0.7686, 0.7341], ["O", 0.8111, 0.9509, 0.9763], ["O", 0.6412, 0.4935, 0.8582], ["N", 0.8786, 0.8792, 0.4218], ["O", 0.8608, 0.4565, 0.833], ["O", 0.8672, 0.3648, 0.5063], ["O", 0.351, 0.0841, 0.7203], ["N", 0.8545, 0.4046, 0.6828], ["Si", 0.3426, 0.2123, 0.4945], ["Si", 0.8175, 0.9828, 0.5335], ["O", 0.9322, 0.5316, 0.6223], ["N", 0.6831, 0.5578, 0.727], ["B", 0.4983, 0.7826, 0.5114], ["O", 0.3066, 0.9761, 0.6631], ["O", 0.6029, 0.3069, 0.5671], ["N", 0.3561, 0.32, 0.7428], ["O", 0.6616, 0.3261, 0.7186], ["Si", 0.5932, 0.0915, 0.9422], ["O", 0.586, 0.7527, 0.6776], ["O", 0.6, 0.4729, 0.5127], ["Si", 0.8881, 0.0103, 0.7446], ["O", 0.4281, 0.5078, 0.5472], ["N", 0.0799, 0.1352, 0.9697], ["Si", 0.4085, 0.4242, 0.9388], ["B", 0.8102, 0.8629, 0.6845], ["O", 0.7126, 0.8234, 0.8169], ["B", 0.0435, 0.659, 0.7225], ["O", 0.251, 0.4802, 0.7108], ["Si", 0.7985, 0.2934, 0.6537], ["O", 0.4094, 0.8857, 0.7137], ["Si", 0.5788, 0.3654, 0.6085], ["N", 0.7143, 0.1413, 0.9149], ["O", 0.2633, 0.7392, 0.8406], ["B", 0.5944, 0.5655, 0.7582], ["Si", 0.3928, 0.699, 0.8539], ["O", 0.7855, 0.5577, 0.9562], ["O", 0.2794, 0.7355, 0.4573], ["O", 0.4726, 0.1602, 0.8443], ["O", 0.2812, 0.2521, 0.4537], ["Si", 0.3165, 0.6901, 0.9387], ["N", 0.53, 0.1714, 0.7655], ["O", 0.4234, 0.3321, 0.9736], ["O", 0.5856, 0.9835, 0.8738], ["B", 0.7448, 0.9303, 0.9445], ["Si", 0.7248, 0.0216, 0.883], ["N", 0.7869, 0.0269, 0.8382], ["N", 0.3708, 0.7908, 0.9701], ["O", 0.6126, 0.9894, 0.7983], ["O", 0.467, 0.105, 0.9202], ["Si", 0.0597, 0.1235, 0.9219], ["N", 0.6498, 0.317, 0.6487], ["O", 0.1051, 0.5726, 0.8268], ["O", 0.0847, 0.4096, 0.6606], ["O", 0.7427, 0.7667, 0.4553], ["O", 0.8209, 0.2704, 0.4473], ["B", 0.6569, 0.599, 0.6205], ["Si", 0.8204, 0.2512, 0.924], ["B", 0.4549, 0.0146, 0.5255], ["O", 0.9883, 0.5984, 0.6944], ["N", 0.3234, 0.5393, 0.9537], ["B", 0.1231, 0.2986, 0.668], ["O", 0.0529, 0.7273, 0.8769], ["O", 0.2585, 0.6462, 0.5738], ["N", 0.1285, 0.6185, 0.0102], ["O", 0.7019, 0.0979, 0.6063], ["N", 0.464, 0.8959, 0.5049], ["N", 0.2555, 0.4926, 0.7817], ["O", 0.5961, 0.9758, 0.7235], ["Si", 0.777, 0.4762, 0.87], ["Si", 0.3939, 0.4274, 0.7764], ["B", 0.1704, 0.3279, 0.5397], ["O", 0.0595, 0.2044, 0.6564], ["Si", 0.6141, 0.0065, 0.584], ["O", 0.2213, 0.2822, 0.6906], ["Si", 0.5367, 0.2334, 0.8106], ["O", 0.5017, 0.2258, 0.6896], ["Si", 0.275, 0.5923, 0.4607], ["B", 0.7058, 0.9425, 0.8183], ["O", 0.6251, 0.6239, 0.7914], ["Si", 0.2902, 0.5304, 0.5466], ["B", 0.0238, 0.8296, 0.7665], ["N", 0.8818, 0.0962, 0.5527], ["Si", 0.4307, 0.1976, 0.7295], ["O", 0.1376, 0.6225, 0.7436], ["O", 0.545, 0.7996, 0.7574], ["Si", 0.764, 0.4274, 0.722], ["O", 0.9078, 0.238, 0.8115], ["O", 0.3968, 0.7052, 0.9003], ["N", 0.7812, 0.095, 0.7635], ["N", 0.9696, 0.6734, 0.9408], ["Si", 0.6322, 0.8149, 0.6366], ["N", 0.0006, 0.9606, 0.7708], ["O", 0.7635, 0.8645, 0.6483], ["N", 0.6132, 0.1053, 0.4311], ["O", 0.4367, 0.3437, 0.6171], ["B", 0.8223, 0.8613, 0.4615], ["B", 0.3771, 0.2453, 0.6199], ["N", 0.3805, 0.0683, 0.4943], ["B", 0.7934, 0.2986, 0.4851], ["O", 0.9421, 0.1884, 0.9074], ["B", 0.1414, 0.4878, 0.802], ["B", 0.969, 0.556, 0.5854], ["N", 0.8619, 0.3097, 0.9694], ["N", 0.9241, 0.0575, 0.6333], ["O", 0.0548, 0.3231, 0.53]]}, "definitions": "The barrier for holes is the channel's valence edge less the insulator's, and that for electrons is the insulator's conduction edge less the channel's. By our own rule, the glass's valence edge passes over one filled level for every 20 anions, which in oxides usually puts it 0.2 to 0.7 eV under the highest, and with nitrogen can put it further. Its conduction edge passes over up to as many empty levels that are spread over fewer than ten atoms.", "notes_on_the_results": {"why_null": "Most of this design's stacks have no gap, so charge can cross their interfaces and pin the line-up. The mean barriers are left null, as are those of each stack with no gap."}, "run_times": ["r²SCAN and HSE06 on the channel's crystal in our DFT code (8 atoms): 44 s on 16 vCPUs (Intel Xeon).", "melt, quench and vibrations of the glass with PET-MAD, 6 runs (126 atoms): 2,983 to 3,091 s each on 4 vCPUs (AMD EPYC).", "r²SCAN relaxation of the glass in our DFT code, 6 runs (126 atoms): 103 to 476 s each on 16 vCPUs (AMD EPYC).", "levels of the glass in our DFT code, once with HSE06 and twice with dielectric-dependent PBE0, 6 runs (126 atoms): 282 to 423 s each on 16 vCPUs (AMD EPYC, Intel Xeon).", "melt and quench of the insulator on the channel with PET-MAD, 10 runs (263 atoms): 707 to 1,778 s each on 16 vCPUs (AMD EPYC, Intel Xeon).", "r²SCAN relaxation of the stack in our DFT code, 10 runs (263 atoms): 306 to 1,184 s each on 16 vCPUs (AMD EPYC, Intel Xeon)."]}